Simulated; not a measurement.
{"formula": "Zr2IrGe2", "space_group": "P4/mbm", "property": "plasma frequency and Fermi velocity", "method": {"name": "r²SCAN", "program": "The DFT code and BoltzTraP2 26.3.1", "known_error": "In our tests on 28 metals, its plasma frequencies missed the measured ones by 13% in the median and were mostly too high, most of all in the magnets Fe and FeSn, at 1.7 and 2.6 times the measured."}, "notes": ["BoltzTraP2 interpolated the bands from 125 irreducible k-points. The sums over the Fermi surface are at 300 K, without spin–orbit coupling. The plasma frequency is Drude's, unscreened. All electrons are taken to have one mean free path λ, which isn't calculated. Correlations that make electrons heavier are left out."], "structure": {"cell": {"a": 6.4, "c": 4.277}, "sites": [["Zr", "4g", 0.169, 0.669, 0], ["Ir", "2b", 0, 0, 0.5], ["Ge", "4h", 0.3625, 0.8625, 0.5]], "relaxed_in": "r²SCAN", "starting_structure": "a calculated one from the Alexandria database"}, "values": {"plasma_frequency_eV": 2.15, "rms_fermi_velocity_1e5_m_per_s": 2.24, "resistivity_times_mean_free_path_1e-16_ohm_m2": 27.1, "lowest_plasma_frequency_eV": 1.68, "highest_plasma_frequency_eV": 2.87, "resistivity_times_mean_free_path_along_best_axis_1e-16_ohm_m2": 17.0, "resistivity_times_mean_free_path_along_worst_axis_1e-16_ohm_m2": 38.6}, "ground_state": {"method": "r²SCAN", "program": "dft", "energy_above_hull_meV_per_atom": 42, "magnetic_order": "none"}, "notes_on_the_results": {"notes": ["The plasma frequency is 1.68 eV in the ab plane and 2.87 along c, with a root mean square of 2.15. On their own k-mesh, these sums have 0.62 states per eV and atom at the Fermi level.", "The resistivity times λ is 38.6 × 10⁻¹⁶ Ω m² in the ab plane and 17.0 along c, with a harmonic mean of 27.1."]}, "run_times": {"this_property": ["r²SCAN single point with band energies (10 atoms, 250 k-points, bands at 54 k-points): 27 s on 4 vCPUs (Intel Xeon).", "r²SCAN single point with band energies, 2 runs (10 atoms, 250 k-points): 6 s (bands at 125 k-points) and 23 s (bands at 320 k-points) on 16 vCPUs.", "BoltzTraP2, band interpolation and Boltzmann transport, 2 runs (10 atoms, 4 bands): 3 s (125 irreducible k-points) and 4 s (54 irreducible k-points) on 4 vCPUs (AMD EPYC).", "Together these used 10 vCPU-minutes."]}}